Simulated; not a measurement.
{"formula": "MgNiSb", "space_group": "F-43m", "property": "electron–phonon coupling and superconductivity", "method": {"name": "Harmonic phonons and their coupling to the electrons by linear response in PBEsol, with spin–orbit coupling, and then the isotropic Eliashberg equations, with an assumed μ* of 0.13, the conventional value (arXiv:cond-mat/9604124), which we take at the phonons' root mean square energy", "program": "dft", "known_error": "In our tests on 11 heavy superconductors it gave 0.4 to 3.4 times the measured transition temperatures, and typically 0.8 times."}, "notes": ["The mesh of phonons stands for a supercell 13 Å wide. The electrons' smearing of 0.4 eV, with which the phonons were calculated, can hide a weak charge-density wave. For the sums over the Fermi surface, the phonons and their coupling were interpolated onto a much denser mesh.", "A transition temperature of zero means that none was found down to 0.1 K.", "It's in PBEsol since the DFT code's linear response in r²SCAN doesn't take spin–orbit coupling."], "caution": "Some of these results are doubtful; see the notes after them.", "values": {"electron_phonon_coupling_lambda": 0.26, "lambda_by_the_element_that_moves": {"Mg": 0.05, "Ni": 0.1, "Sb": 0.11}, "three_lowest_branches_share_of_lambda_percent": 40, "most_strongly_coupled_share_of_the_zone_that_gives_half_of_lambda_percent": 35, "superconducting_temperature_K": 0.0, "superconducting_temperature_at_other_mu_star_K": {"0.10": 0, "0.16": 0}, "superconducting_temperature_anisotropic_K": 0.0, "sommerfeld_coefficient_with_phonon_enhancement_mJ_per_K2_per_mol_of_formula_units": 4.3, "states_of_both_spins_at_fermi_level_per_eV_per_atom": 0.48, "plasma_energy_eV": 5.8, "root_mean_square_fermi_speed_1e6_m_per_s": 0.69, "coupling_weighted_logarithmic_mean_phonon_energy_meV": 17, "coupling_weighted_root_mean_square_phonon_energy_meV": 20, "lambda_times_mean_square_phonon_energy_meV2": 110, "phonon_energy_below_which_half_of_lambda_lies_meV": 19, "highest_phonon_energy_meV": 34}, "structure": {"cell": {"a": 6.033}, "sites": [["Mg", "4a", 0, 0, 0], ["Ni", "4c", 0.25, 0.25, 0.25], ["Sb", "4b", 0.5, 0.5, 0.5]], "relaxed_in": "r²SCAN", "starting_structure": "a calculated one from the Materials Project"}, "ground_state": {"method": "r²SCAN", "program": "dft", "energy_above_hull_meV_per_atom": 0, "magnetic_order": "none"}, "notes_on_the_results": {"notes": ["The values aren't for the structure given, but for the one to which it relaxes again in PBEsol without spin–orbit coupling, where its volume is 1.2% smaller.", "With an eighth of the points on the mesh for the Fermi surface, λ comes out 7% lower. That is usually mostly the coarser mesh's own error, and no error bar. The full mesh's density of states is within 3% of the converged one. The phonons' own mesh wasn't refined. The phonons were calculated directly at none of the wavevectors that would double the primitive cell, so an instability there could be missed."]}, "run_times": {"this_property": ["PBEsol single point (3 atoms, 6×6×6 k-mesh): 4 s on 4 vCPUs (AMD EPYC).", "PBEsol relaxation, 2 runs (3 atoms, 4 steps): 6 s (9×9×9 k-mesh) and 10 s (16×16×16 k-mesh) on 4 vCPUs (AMD EPYC).", "PBEsol+SOC DFPT electron–phonon coupling with its ground state, Boltzmann resistivity and Eliashberg equations (3 atoms, 9×9×9 k-mesh, 3×3×3 q-mesh, 24×24×24 fine k- and q-mesh): 10 min on 60 vCPUs (Intel Xeon).", "Together these used 10 vCPU-hours."]}}